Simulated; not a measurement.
{"series": "on several surfaces: first Ga(NMe₂)₃ monomer binds at X–H and loses NMe₂ as HNMe₂; and in this step NH₃ replaces the grafted group's NMe₂ with NH₂, releasing HNMe₂", "what_changes": "the surface", "about": "These values are gathered from the members' own records, and the series may have further members that aren't given here. A pair of members is compared in the methods that have both. The methods disagree on it if two put it in opposite orders, each by more than any stated margin, and it's otherwise too close to tell if one is within that margin. Signs are counted likewise. A percentage is null where the mean size is within the margin. Agreement between methods doesn't show that they're right.", "quantities": [{"quantity": "the adsorption energy, in eV", "methods_and_checks": [{"for": ["GaN(10-10), with one NH₂ on each top Ga and one H on each top N"], "about": "Plane-wave PAW DFT on slabs in VASP 6.6.1, with no zero-point terms. A learned potential proposed the structures, r²SCAN+rVV10 converged them, and any other method is a single point on those. This sort of step missed our check against measurements. Against 4 measured apparent activation energies, of silanes with silica's OH and of water with Al–CH₃, with zero-point terms added, r²SCAN+rVV10 was off by 0.27 eV on average (31% of their mean size), and too low in 2. On the same structures the error was 0.26 eV (30%) in HSE06-D3(BJ), 0.28 eV (33%) in rev-vdW-DF2, 0.48 eV (56%) in RPBE. Of 5 differences over 0.3 eV between those cases, r²SCAN+rVV10 had the right sign in 3, and was off by 0.45 eV (55%) on average. One reference was measured in supercritical CO₂, and one is our slope through two measured rates. No barrier of a metal precursor, or on a nitride, was checked. As a rough test of energies, one molecule's ligand exchanges in r²SCAN+rVV10 released this share of a whole cycle's measured heat, which includes the film's condensation: 72% for Al₂O₃. These checks, and any counts of repeated searches, are from calculations in our DFT code, another code. On our DFT code's structures for 81 cases, VASP's barriers and energies differed from that code's by a mean 0.016 eV in r²SCAN+rVV10 (1.4% of their mean size), by 0.009 eV or less in HSE06-D3(BJ) and RPBE (under 1%), and by 0.031 eV in rev-vdW-DF2 (3%). In the 38 quickest of 64 cases that were repeated whole, r²SCAN+rVV10's values differed by a median 0.013 eV (1%). But three of those searches ended with another path or site, and had values up to fourfold, or 1.5 eV, apart. RPBE has no dispersion term, so can put a state that dispersion binds, as it does a large adsorbed molecule, far too high. The methods' agreement is therefore also counted without it."}, {"for": ["α-cristobalite SiO₂(101) with 4.9 single silanols per nm²"], "about": "Plane-wave PAW DFT on slabs in VASP 6.6.1, with no zero-point terms. A learned potential proposed the structures, r²SCAN+rVV10 converged them, and any other method is a single point on those. This sort of step missed our check against measurements. Against 4 measured apparent activation energies, of silanes with silica's OH and of water with Al–CH₃, with zero-point terms added, r²SCAN+rVV10 was off by 0.27 eV on average (31% of their mean size), and too low in 2. On the same structures the error was 0.26 eV (30%) in HSE06-D3(BJ), 0.28 eV (33%) in rev-vdW-DF2, 0.48 eV (56%) in RPBE. Of 5 differences over 0.3 eV between those cases, r²SCAN+rVV10 had the right sign in 3, and was off by 0.45 eV (55%) on average. One reference was measured in supercritical CO₂, and one is our slope through two measured rates. No barrier of a metal precursor, or on a nitride, was checked. As a rough test of energies, one molecule's ligand exchanges in r²SCAN+rVV10 released this share of a whole cycle's measured heat, which includes the film's condensation: 72% for Al₂O₃. These checks, and any counts of repeated searches, are from calculations in our DFT code, another code. On our DFT code's structures for 81 cases, VASP's barriers and energies differed from that code's by a mean 0.016 eV in r²SCAN+rVV10 (1.4% of their mean size), by 0.009 eV or less in HSE06-D3(BJ) and RPBE (under 1%), and by 0.031 eV in rev-vdW-DF2 (3%). In the 38 quickest of 64 cases that were repeated whole, r²SCAN+rVV10's values differed by a median 0.013 eV (1%). But three of those searches ended with another path or site, and had values up to fourfold, or 1.5 eV, apart. RPBE has no dispersion term, so can put a state that dispersion binds, as it does a large adsorbed molecule, far too high. The methods' agreement is therefore also counted without it. A value “on a cluster” is a hybrid's on the slab, corrected to the named method on a cluster that is cut from it, and so isn't independent of that hybrid's."}], "members": [{"member": "GaN(10-10), with one NH₂ on each top Ga and one H on each top N", "note": "Its own record lists a doubt. Its largest rise ends at a product far above its lowest.", "r²SCAN+rVV10": -0.69, "HSE06-D3(BJ)": -0.65, "rev-vdW-DF2": -0.63, "RPBE": -0.18}, {"member": "α-cristobalite SiO₂(101) with 4.9 single silanols per nm²", "note": "Its own record lists a doubt. In its adsorbed state a bond of the surface's own has already changed. Its path starts with one bond already parted, for which no saddle was located. Its largest rise ends at a product far above its lowest.", "r²SCAN+rVV10": -0.85, "CCSD(T) on a cluster": -0.85, "HSE06-D3(BJ)": -0.88, "rev-vdW-DF2": -0.78, "RPBE": -0.54, "ωB97M-V on a cluster": -0.86}], "agreement": {"margin": 0.03, "all methods but RPBE and CCSD(T) on a cluster and ωB97M-V on a cluster": {"on_each_member's_sign": {"agree": 2, "disagree": 0}, "on_each_pair's_order": {"agree": 1, "disagree": 0}}, "all methods": {"on_each_member's_sign": {"agree": 2, "disagree": 0}, "on_each_pair's_order": {"agree": 1, "disagree": 0}}, "HSE06-D3(BJ) against r²SCAN+rVV10": {"on_each_member's_sign": {"agree": 2, "disagree": 0}, "on_each_pair's_order": {"agree": 1, "disagree": 0}, "mean_difference": 0.005, "mean_absolute_difference_as_percent_of_the_mean_size": 4.5, "mean_absolute_difference_in_changes_between_members_as_percent_of_their_mean_size": 43.7}, "rev-vdW-DF2 against r²SCAN+rVV10": {"on_each_member's_sign": {"agree": 2, "disagree": 0}, "on_each_pair's_order": {"agree": 1, "disagree": 0}, "mean_difference": 0.065, "mean_absolute_difference_as_percent_of_the_mean_size": 8.4, "mean_absolute_difference_in_changes_between_members_as_percent_of_their_mean_size": 6.3}, "RPBE against r²SCAN+rVV10": {"on_each_member's_sign": {"agree": 2, "disagree": 0}, "on_each_pair's_order": {"agree": 1, "disagree": 0}, "mean_difference": 0.41, "mean_absolute_difference_as_percent_of_the_mean_size": 53.2, "mean_absolute_difference_in_changes_between_members_as_percent_of_their_mean_size": 125.0}}}, {"quantity": "the reaction energy, in eV", "methods_and_checks": [{"for": ["GaN(10-10), with one NH₂ on each top Ga and one H on each top N"], "about": "Plane-wave PAW DFT on slabs in VASP 6.6.1, with no zero-point terms. A learned potential proposed the structures, r²SCAN+rVV10 converged them, and any other method is a single point on those. This sort of step missed our check against measurements. Against 4 measured apparent activation energies, of silanes with silica's OH and of water with Al–CH₃, with zero-point terms added, r²SCAN+rVV10 was off by 0.27 eV on average (31% of their mean size), and too low in 2. On the same structures the error was 0.26 eV (30%) in HSE06-D3(BJ), 0.28 eV (33%) in rev-vdW-DF2, 0.48 eV (56%) in RPBE. Of 5 differences over 0.3 eV between those cases, r²SCAN+rVV10 had the right sign in 3, and was off by 0.45 eV (55%) on average. One reference was measured in supercritical CO₂, and one is our slope through two measured rates. No barrier of a metal precursor, or on a nitride, was checked. As a rough test of energies, one molecule's ligand exchanges in r²SCAN+rVV10 released this share of a whole cycle's measured heat, which includes the film's condensation: 72% for Al₂O₃. These checks, and any counts of repeated searches, are from calculations in our DFT code, another code. On our DFT code's structures for 81 cases, VASP's barriers and energies differed from that code's by a mean 0.016 eV in r²SCAN+rVV10 (1.4% of their mean size), by 0.009 eV or less in HSE06-D3(BJ) and RPBE (under 1%), and by 0.031 eV in rev-vdW-DF2 (3%). In the 38 quickest of 64 cases that were repeated whole, r²SCAN+rVV10's values differed by a median 0.013 eV (1%). But three of those searches ended with another path or site, and had values up to fourfold, or 1.5 eV, apart. RPBE has no dispersion term, so can put a state that dispersion binds, as it does a large adsorbed molecule, far too high. The methods' agreement is therefore also counted without it."}, {"for": ["α-cristobalite SiO₂(101) with 4.9 single silanols per nm²"], "about": "Plane-wave PAW DFT on slabs in VASP 6.6.1, with no zero-point terms. A learned potential proposed the structures, r²SCAN+rVV10 converged them, and any other method is a single point on those. This sort of step missed our check against measurements. Against 4 measured apparent activation energies, of silanes with silica's OH and of water with Al–CH₃, with zero-point terms added, r²SCAN+rVV10 was off by 0.27 eV on average (31% of their mean size), and too low in 2. On the same structures the error was 0.26 eV (30%) in HSE06-D3(BJ), 0.28 eV (33%) in rev-vdW-DF2, 0.48 eV (56%) in RPBE. Of 5 differences over 0.3 eV between those cases, r²SCAN+rVV10 had the right sign in 3, and was off by 0.45 eV (55%) on average. One reference was measured in supercritical CO₂, and one is our slope through two measured rates. No barrier of a metal precursor, or on a nitride, was checked. As a rough test of energies, one molecule's ligand exchanges in r²SCAN+rVV10 released this share of a whole cycle's measured heat, which includes the film's condensation: 72% for Al₂O₃. These checks, and any counts of repeated searches, are from calculations in our DFT code, another code. On our DFT code's structures for 81 cases, VASP's barriers and energies differed from that code's by a mean 0.016 eV in r²SCAN+rVV10 (1.4% of their mean size), by 0.009 eV or less in HSE06-D3(BJ) and RPBE (under 1%), and by 0.031 eV in rev-vdW-DF2 (3%). In the 38 quickest of 64 cases that were repeated whole, r²SCAN+rVV10's values differed by a median 0.013 eV (1%). But three of those searches ended with another path or site, and had values up to fourfold, or 1.5 eV, apart. RPBE has no dispersion term, so can put a state that dispersion binds, as it does a large adsorbed molecule, far too high. The methods' agreement is therefore also counted without it. A value “on a cluster” is a hybrid's on the slab, corrected to the named method on a cluster that is cut from it, and so isn't independent of that hybrid's."}], "members": [{"member": "GaN(10-10), with one NH₂ on each top Ga and one H on each top N", "note": "Its own record lists a doubt. Its largest rise ends at a product far above its lowest.", "r²SCAN+rVV10": -0.03, "HSE06-D3(BJ)": -0.04, "rev-vdW-DF2": -0.05, "RPBE": -0.48}, {"member": "α-cristobalite SiO₂(101) with 4.9 single silanols per nm²", "note": "Its own record lists a doubt. Its largest rise ends at a product far above its lowest.", "r²SCAN+rVV10": 0.02, "HSE06-D3(BJ)": -0.01, "rev-vdW-DF2": 0.04, "RPBE": -0.25}], "agreement": {"margin": 0.03, "all methods but RPBE": {"on_each_member's_sign": {"agree": 0, "disagree": 0, "too_close_to_tell": 2}, "on_each_pair's_order": {"agree": 0, "disagree": 0, "too_close_to_tell": 1}}, "all methods": {"on_each_member's_sign": {"agree": 0, "disagree": 1, "too_close_to_tell": 1}, "on_each_pair's_order": {"agree": 0, "disagree": 0, "too_close_to_tell": 1}}, "HSE06-D3(BJ) against r²SCAN+rVV10": {"on_each_member's_sign": {"agree": 0, "disagree": 0, "too_close_to_tell": 2}, "on_each_pair's_order": {"agree": 0, "disagree": 0, "too_close_to_tell": 1}, "mean_difference": -0.02, "mean_absolute_difference_as_percent_of_the_mean_size": null, "mean_absolute_difference_in_changes_between_members_as_percent_of_their_mean_size": 40.0}, "rev-vdW-DF2 against r²SCAN+rVV10": {"on_each_member's_sign": {"agree": 0, "disagree": 0, "too_close_to_tell": 2}, "on_each_pair's_order": {"agree": 1, "disagree": 0}, "mean_difference": 0.0, "mean_absolute_difference_as_percent_of_the_mean_size": null, "mean_absolute_difference_in_changes_between_members_as_percent_of_their_mean_size": 80.0}, "RPBE against r²SCAN+rVV10": {"on_each_member's_sign": {"agree": 0, "disagree": 0, "too_close_to_tell": 2}, "on_each_pair's_order": {"agree": 1, "disagree": 0}, "mean_difference": -0.36, "mean_absolute_difference_as_percent_of_the_mean_size": null, "mean_absolute_difference_in_changes_between_members_as_percent_of_their_mean_size": 360.0}}}]}